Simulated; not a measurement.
{"formula": "Sr2HfTe4", "space_group": "Pbam", "property": "spin–orbit splittings at the band edges", "method": {"name": "r²SCAN with spin–orbit coupling", "program": "dft", "known_error": "In our tests on 11 semiconductors with no atom heavier than tellurium, r²SCAN's split-off energies were typically 5% under the measured ones (in Carrier and Wei, arXiv:cond-mat/0403409), while its gaps are usually too narrow, and its spin splittings have had only one test against measurement (Sakano et al., arXiv:1205.3005)."}, "notes": ["The bands, and so the gap, were made self-consistent with spin–orbit coupling, with no atom moved.", "The crystal has an inversion, which with time reversal keeps every level twofold, so no band's spins are split.", "The remaining notes are on the crystal's structure and ground state.", "Without spin–orbit coupling, a narrow gap in r²SCAN+rVV10 of a compound of Sb, Te, Hg or Tl can be too wide as well as too narrow.", "With spin–orbit coupling a gap in r²SCAN+rVV10 is usually too narrow, so it needn't be nearer the real one than the gap without."], "caution": "Some of these results are doubtful; see the notes after them.", "values": {"r²SCAN_gap_without_the_coupling_eV": 0.68, "r²SCAN_gap_with_the_coupling_eV": 0.5, "valence_top_at": "Γ", "conduction_bottom_at": "Γ", "valence_spin_splitting_meV": 0, "valence_spin_splitting_coefficient_α_eV_Å": 0, "conduction_spin_splitting_meV": 0, "conduction_spin_splitting_coefficient_α_eV_Å": 0}, "structure": {"cell": {"a": 8.207, "b": 13.351, "c": 4.421}, "sites": [["Sr", "4g", 0.0947, 0.321, 0], ["Hf", "2b", 0, 0, 0.5], ["Te", "4g", 0.2261, 0.0512, 0], ["Te", "4h", 0.1192, 0.7993, 0.5]], "relaxed_in": "r²SCAN+rVV10", "starting_structure": "a guess, made by putting other elements into a known structure and scaling its cell"}, "ground_state": {"method": "r²SCAN+rVV10", "program": "dft", "energy_above_hull_meV_per_atom": 86, "magnetic_order": "none"}, "notes_on_the_results": {"notes": ["Without the coupling, the valence edge at Γ has three levels within 433 meV. With it, the second pair of levels there lies 315 meV lower than the first, and the third 777 meV lower. The closest fit to one threefold level has a split-off energy of 542 meV. That doesn't count as a value, since levels so far apart may be unrelated, and fit by chance.", "Without the coupling, the conduction edge isn't a threefold level that lies clear of the other bands, so it gets no split-off energy."]}, "run_times": {"this_property": ["r²SCAN single point, 2 runs (14 atoms): 15 s (24 k-points) and 24 s (72 k-points) on 4 vCPUs (AMD EPYC).", "r²SCAN single point with band energies (14 atoms, 48 k-points, bands at 84 k-points): 18 s on 16 vCPUs (AMD EPYC).", "r²SCAN single point with band energies (14 atoms, 48 k-points, bands at 4 k-points): 20 s on 4 vCPUs (AMD EPYC).", "r²SCAN+SOC single point with band energies (14 atoms, 36 k-points, with a search for the band edges over many further k-points): 22 s on 16 vCPUs (AMD EPYC).", "Together these used 15 vCPU-minutes."]}}